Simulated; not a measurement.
{"formula": "RhNbO4", "space_group": "I4_1md", "property": "elastic stiffness", "method": {"name": "r²SCAN, from the stresses under strains of about 1% with the atoms relaxed, at 0 K", "program": "dft", "known_error": "In our tests of r²SCAN on semiconductors and insulators without moments, the bulk modulus was typically 6% from the measured one (167 crystals), and the shear modulus 4%, mostly too high (57)."}, "notes": ["The constants are the independent ones, in Voigt's notation, with x along a and y in the plane of a and b.", "The first three moduli are a polycrystal's, as Hill's means of Reuss's and Voigt's bounds, and they give the sound speeds and the Debye temperature. The hydrostatic bulk modulus is a single crystal's, in the limit of zero pressure. The minimum conductivity is Cahill's estimate of what vibrations alone would carry in the same solid fully disordered, at high temperature, and isn't the crystal's.", "An elastically stable crystal can still have unstable vibrations.", "The remaining notes are on the crystal's structure and ground state.", "In our tests on compounds of Rh, Ir, Pd, Pt or Au with oxygen or a halogen, the gap in r²SCAN was typically 30 to 50% narrower than HSE06's, which may itself be too wide."], "caution": "Some of these results are doubtful; see the notes after them.", "values": {"bulk_modulus_GPa": 240, "shear_modulus_GPa": 89.0, "young_modulus_GPa": 238, "poisson_ratio": 0.34, "elastically_stable": true, "elastic_constants_GPa": {"C11": 497, "C12": 32.8, "C13": 184, "C33": 365, "C44": 90.5, "C66": 31.2}, "density_g_per_cm3": 6.41, "hydrostatic_bulk_modulus_GPa": 240, "bulk_modulus_bounds_GPa": [240, 240], "shear_modulus_bounds_GPa": [71.6, 106], "universal_anisotropy_index": 2.4, "bulk_over_shear_modulus": 2.7, "young_moduli_along_x_y_z_GPa": [396, 396, 238], "linear_compressibilities_along_x_y_z_per_TPa": [1.44, 1.44, 1.29], "longitudinal_sound_speed_km_per_s": 7.48, "transverse_sound_speed_km_per_s": 3.72, "mean_sound_speed_km_per_s": 4.18, "debye_temperature_K": 556, "minimum_lattice_thermal_conductivity_W_per_m_K": 1.7}, "structure": {"cell": {"a": 6.702, "c": 5.99}, "sites": [["Rh", "4a", 0, 0, 0], ["Nb", "4a", 0, 0, 0.4831], ["O", "8b", 0, 0.1955, 0.7423], ["O", "8b", 0, 0.2043, 0.2599]], "relaxed_in": "r²SCAN", "starting_structure": "a calculated one from the Materials Project"}, "ground_state": {"method": "r²SCAN", "program": "dft", "energy_above_hull_meV_per_atom": 12, "magnetic_order": "none"}, "notes_on_the_results": {"notes": ["The crystal is so anisotropic that its polycrystal's shear modulus, and what follows from that, is only a rough guide.", "The remaining notes are on the crystal's structure and ground state.", "The crystal lies 12 meV per atom above another structure of this formula, one from our own calculations in space group P-42_1m."]}, "run_times": {"this_property": ["r²SCAN relaxation in a fixed cell for the elastic constants, 5 runs (12 atoms, 5×5×5 k-mesh): from 12 s (1 step) to 48 s (7 steps) on 4 vCPUs, summing to 2.3 min."]}}